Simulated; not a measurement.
{"formula": "Sr2GeO4", "space_group": "Fddd", "property": "point defect", "of": {"defect": "Ge vacancy"}, "method": {"name": "r²SCAN supercell at one k-point, searched from several starting structures in PBEsol, corrected for its size, and set against HSE06's band edges", "program": "VASP 6.6.1, with our DFT code for the band edges and the permittivity, and pydefect 0.10.1 for the correction", "known_error": "This sort of defect wasn't checked systematically, but donors' levels deeper than 0.1 eV were 0.4 eV from measured ones on average, and anion vacancies' 0.6 eV, and localised holes were up to 0.8 eV too deep; formation energies were 0.5 eV off for Schottky and Frenkel pairs, nearly all in halides, and a like calculation of neutral oxygen vacancies was 0.8 eV off."}, "notes": ["Charges from +4 to −4 were calculated, in a supercell of 56 atoms whose images lie 10.5 Å apart. There, at one mean-value k-point, away from Γ, VASP relaxed 63 defect structures with PBEsol, and then, with r²SCAN, the best at each charge that the defect held. A relaxation stops, often at its first step in the second functional, once it is predicted to gain under 4 meV more in the first or 8 meV in the second, and that gain is counted. One that runs out of steps may have up to 50 meV left. The size correction (after Kumagai and Oba) uses a static permittivity of 7.5 to 9.4 by axis.", "The remaining notes are on the crystal's structure and ground state.", "The gap in r²SCAN is typically 20 to 30% too narrow, by our tests."], "caution": "Some of these results are doubtful; see the notes after them.", "values": {"host_band_gap_eV": 5.23, "stable_charges": [3, 2, 1, 0, -2, -3, -4], "further_charges_may_be_stable": true, "transition_levels": [{"charges": "+3/+2", "above_valence_band_eV": 0.47, "below_conduction_band_eV": 4.76}, {"charges": "+2/+1", "above_valence_band_eV": 1.26, "below_conduction_band_eV": 3.97}, {"charges": "+1/0", "above_valence_band_eV": 2.3, "below_conduction_band_eV": 2.93}, {"charges": "0/-2", "above_valence_band_eV": 3.2, "below_conduction_band_eV": 2.03}, {"charges": "-2/-3", "above_valence_band_eV": null, "below_conduction_band_eV": null}, {"charges": "-3/-4", "above_valence_band_eV": 4.48, "below_conduction_band_eV": 0.75, "kind": "hole localised at the defect"}], "formation_energy_with_fermi_level_at_valence_band_top_eV": {"+3": 0.81, "+2": 1.27, "+1": 2.53, "0": 4.83, "-1": 8.12, "-2": 11.23, "-3": 14.91, "-4": 19.4}, "formation_energy_with_fermi_level_in_mid_gap_eV": 4.83, "growth_for_these_energies": {"favours_the_defect": "most", "chemical_potentials_from_elements_at_0_K_eV": {"Ge": -4.77}, "in_equilibrium_with": ["O₂ gas at 1000 K and 1 bar", "solid Sr₃GeO₅ from the Materials Project"]}, "opposite_growth": {"chemical_potentials_from_elements_at_0_K_eV": {"Ge": 0.0}, "in_equilibrium_with": ["elemental Ge"], "adds_to_formation_energy_eV": 4.77}, "unpaired_electrons": {"+3": 1, "+2": 0, "+1": 1, "0": 0, "-2": 0, "-3": 1, "-4": 0}, "capture_of_a_carrier": {"charge_before": 1, "captures": "electron", "zero_phonon_line_eV": 2.93, "relaxation_energy_eV": 1.35, "mean_phonon_energy_meV": 75, "huang_rhys_factor": 18.0, "classical_barrier_to_nonradiative_capture_eV": 0.47, "emission_peak_if_radiative_eV": 1.58, "emission_width_at_300_K_eV": 0.79}}, "structure": {"origin_choice": 2, "cell": {"a": 6.574, "b": 10.463, "c": 13.05}, "sites": [["Sr", "16f", 0.125, 0.439, 0.125], ["Ge", "8a", 0.125, 0.125, 0.125], ["O", "32h", 0.0327, 0.2689, 0.4441]], "relaxed_in": "r²SCAN", "starting_structure": "a calculated one from the Alexandria database"}, "ground_state": {"method": "r²SCAN", "program": "our DFT code", "energy_above_hull_meV_per_atom": 22, "magnetic_order": "none"}, "notes_on_the_results": {"notes": ["Aligned by the mean electrostatic potential, HSE06's valence-band top lies 0.80 eV below r²SCAN's, and its conduction-band bottom 0.27 eV above r²SCAN's, whose gap is 4.17 eV with the supercell's settings. Unless it is said below, a deep level stays put while those edges move, so its depth changes by that edge's shift.", "The level (0/−2) takes more than one electron at once, but there the charge −1 lies 0.09 eV higher, so near that a negative U isn't shown. The level (−2/−3) isn't settled, since if the localised hole comes out too deep, it comes out too near the valence band. The crossing (−2/−4) doesn't depend on that, and lies 4.08 eV above the valence-band top. At the level (−3/−4) the hole is localised on a pair of O that were 3.50 Å apart. Its energy is taken from the orbital that it empties, in the distorted cell with that orbital filled, since r²SCAN would spread it out, and moves with the valence-band top from r²SCAN to HSE06.", "At a charge of −4, its 4 nearest O (at first 1.77 Å away) move about 0.55 Å outwards. At a charge of −2, its 4 nearest O (at first 1.77 Å away) move by up to 0.9 Å outwards and 0.2 Å inwards, and two O have formed a bond of 1.53 Å. At a charge of 0, its 4 nearest O (at first 1.77 Å away) move about 0.15 Å inwards, and 4 atoms have between them formed 2 O–O bonds of 1.50 Å. At a charge of +1, with one unpaired electron and 98% of the atoms' spin on four O, its 4 nearest O (at first 1.77 Å away) move about 0.3 Å inwards, and 4 atoms have between them formed 2 O–O bonds of 1.41 Å. At a charge of +2, one O atom nearby moves 1.9 Å, into the empty site, and then has 1 O at 1.37 Å, while one other O atom moves 1.6 Å, and 4 atoms have between them formed 2 O–O bonds of 1.37 Å. At a charge of −3 the defect has the localised hole. It is shared by two O, which close from 3.50 to 2.79 Å and hold 46% and 43% of its orbital.", "At a charge of +1 the defect can capture an electron from the conduction-band bottom, which frees 2.93 eV. The atoms then move, by 3.8 amu^½ Å in mass-weighted distance, and give 1.35 eV to phonons, so the emission peaks at 1.58 eV. Of that relaxation, 0.42 eV is the correction for the cell's size, mostly for the ions' polarisation beyond it. The motion and its forces are only those within the cell. By the forces that set off that motion, the phonons' mean energy is 75 meV, and so the Huang–Rhys factor is 18. That makes the band 0.75 eV wide at half its height in the cold, and 0.79 eV at 300 K. The two states' parabolas cross 0.47 eV up, which is the classical barrier to capture without light. Any error in HSE06's gap passes into these energies. Stiff modes rule the phonons' mean energy, so the Huang–Rhys factor is a lower bound. In our tests in GaN, this method's emission peaks were 0.15 to 0.9 eV too low.", "At a charge of −2 at least one starting structure didn't settle, or rearranged the whole cell, and is left out. At a charge of −2 or above, the vacancy's holes can bond the anions around it in many ways. So further starting structures brought those anions together, or moved one towards the empty site. The most promising new structures, if any, were also relaxed in r²SCAN, and count where it finds them clearly lower. A still lower one isn't ruled out.", "By this method a hole also traps itself in the perfect crystal, by 0.73 eV, so no more than the rest of its depth binds it to the defect.", "These numbers aren't settled, and are only for information. Counted from the valence-band top, the runs put the level (−2/−3) at 3.68 eV.", "O₂ is taken as no richer than at 1000 K and 1 bar, and all else is at 0 K. With the Fermi level less than 0.38 eV below the conduction-band bottom its energy is below zero, so it would form until it had pushed the Fermi level back.", "The size correction reaches 4.4 eV, so the energy at a charge of +3 and −4 is less sure. The level (+3/+2) lies inside r²SCAN's own valence band, and would leave the gap if it moved with that edge to HSE06's. By this method, the last hole at a charge of +3 is bound hardly more deeply, if at all, than one that traps itself in the perfect crystal, which gains 0.73 eV with its self-interaction avoided. So it may belong or pass to the host, and that charge may not be stable. Its structure at a charge of +3 isn't described here, and may differ by bonds that are broken or made. Only the nearest neighbours are listed, so longer bonds may be left out. HSE06 often makes so wide a gap too narrow, by a few tenths of an eV or, in the widest, by over 2 eV, so levels may lie further from one edge or both than is given, and one just inside the true gap may be missed. The edges' error also passes into the formation energies of charged states, and of those with a shallow or localised carrier.", "The remaining notes are on the crystal's structure and ground state.", "The crystal lies 22 meV per atom above another structure of this formula, one from the Materials Project in space group Pna2_1."]}, "run_times": {"this_property": ["Our DFT code, r²SCAN single point (14 atoms, 45 k-points): 10 s on 4 vCPUs (AMD EPYC).", "Our DFT code, HSE06 single point with band energies (14 atoms, 3×3×3 k-mesh, bands at 2 k-points): 27 s on 16 vCPUs (AMD EPYC).", "Our DFT code, r²SCAN single point with band energies (14 atoms, 5×5×5 k-mesh, bands at 4 k-points): 11 s on 4 vCPUs (AMD EPYC).", "Our DFT code, r²SCAN DFPT Γ-point phonons, permittivity and Born charges with their ground state (14 atoms, 45 k-points, further k-points of its own for the field's response): 28 s on 16 vCPUs (AMD EPYC).", "pydefect, finite-size charge corrections, 64 runs: 1 to 4 s each on 4 vCPUs, summing to 2.3 min.", "Its runs, timed or not, include those on the perfect crystal, and any on an element, but not those behind its hull of competing phases."]}}